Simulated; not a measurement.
{"material": "amorphous B₅₈Si₁₈Y₁₈Zn₆ oxide", "nominal_atomic_percent": {"B": 22.66, "O": 60.94, "Si": 7.03, "Y": 7.03, "Zn": 2.34}, "how_its_cells_were_made": "The learned potential PET-MAD-S 1.6 cooled 6 melts of about 101 atoms (starting temperature 2900 to 3500 K) at 81 to 96 K/ps, with its pressure corrected to DFT's, to 45% of their starting temperature, and then to 300 K in a few ps. VASP, in r²SCAN+rVV10 without spin, then relaxed each glass's atoms and volume at 0 K. Springs kept the hot anions from pairing. So fast a quench leaves more disorder than a real glass has, and the composition may really crystallise or unmix.", "cell": "Number 2 of 6. One cell's values scatter about the glass's.", "atoms_in_the_cell": {"B": 23, "O": 62, "Si": 7, "Y": 7, "Zn": 3}, "structure": {"method": "A learned potential's quench, last relaxed in r²SCAN+rVV10 by our DFT code.", "cubic_cell_side_angstrom": 10.721, "positions_angstrom": {"B": [[1.94, 3.41, 6.57], [4.21, 2.4, 0.58], [8.26, 10.68, 1.2], [3.4, 0.25, 7.51], [7.18, 10.16, 9.82], [5.68, 5.55, 7.63], [4.26, 2.3, 6.33], [8.81, 3.38, 4.76], [4.97, 9.51, 8.98], [2.46, 8.87, 1.97], [10.53, 4.07, 1.15], [5.49, 0.1, 4.07], [7.32, 10.46, 5.74], [5.2, 7.01, 9.37], [8.05, 10.29, 3.45], [1.53, 8.45, 10.51], [6.53, 2.05, 5.41], [3.99, 5.14, 3.05], [0.88, 2.51, 3.11], [3.87, 8.15, 0.23], [2.21, 8.91, 4.51], [7.73, 4.29, 8.34], [1.67, 9.27, 6.65]], "O": [[4.33, 9.38, 10.34], [4.83, 10.33, 3.06], [7.43, 4.4, 9.68], [0.89, 4.61, 0.4], [7.66, 9.09, 2.98], [7.14, 1.1, 6.31], [4.46, 3.67, 0.2], [3.62, 5.54, 1.83], [2.92, 1.87, 0.35], [2.05, 10.52, 7.01], [9.7, 8.15, 7.63], [5.49, 8.06, 8.6], [9.83, 4.98, 2.0], [8.87, 4.76, 4.46], [2.39, 3.61, 9.06], [4.84, 7.06, 10.69], [5.5, 2.87, 6.02], [0.94, 1.17, 3.37], [7.29, 3.39, 1.31], [3.29, 1.07, 8.67], [9.5, 10.59, 0.83], [8.41, 10.57, 4.73], [9.13, 7.11, 3.53], [6.91, 4.93, 7.41], [1.03, 2.5, 7.0], [6.96, 6.68, 2.11], [5.12, 1.59, 1.17], [0.42, 6.03, 8.6], [5.25, 4.54, 3.18], [1.49, 4.65, 6.11], [3.26, 5.36, 4.2], [0.62, 5.88, 3.99], [9.81, 2.56, 4.91], [9.61, 3.51, 0.07], [1.12, 9.28, 5.33], [7.97, 0.58, 2.47], [6.06, 10.4, 9.1], [1.62, 3.42, 3.8], [5.08, 6.06, 6.57], [5.93, 1.44, 4.18], [7.54, 9.42, 6.72], [1.59, 8.15, 7.41], [8.3, 9.64, 9.26], [7.85, 1.78, 9.79], [3.34, 8.53, 5.1], [2.61, 7.62, 10.32], [7.12, 10.26, 0.5], [1.92, 9.04, 3.18], [3.3, 3.25, 6.44], [3.66, 8.36, 1.63], [4.16, 9.74, 7.82], [9.61, 0.17, 7.33], [6.68, 7.19, 4.67], [0.79, 1.67, 9.74], [1.6, 9.3, 0.91], [8.78, 3.57, 7.88], [6.06, 10.05, 5.09], [0.45, 8.45, 9.73], [5.22, 5.71, 8.92], [0.21, 2.82, 1.93], [7.46, 3.06, 4.86], [4.08, 0.97, 6.42]], "Si": [[2.35, 2.04, 9.5], [8.05, 3.13, 10.62], [1.75, 4.87, 4.53], [7.56, 7.51, 3.33], [8.83, 9.51, 7.73], [0.35, 7.58, 8.31], [9.83, 5.67, 3.44]], "Y": [[0.14, 3.87, 8.89], [5.17, 8.33, 6.18], [0.25, 0.89, 5.64], [0.64, 0.77, 1.03], [6.34, 5.02, 5.01], [2.78, 5.2, 10.55], [5.92, 5.19, 1.08]], "Zn": [[6.48, 2.1, 2.44], [8.27, 1.59, 7.91], [5.11, 10.38, 1.18]]}}, "density": {"method": "The volume that VASP's r²SCAN+rVV10 gave after the learned potential's quench.", "known_error": "It was 4% from the measured density (root mean square) in 45 oxide glasses and dense films.", "g_per_cm3": 3.04}, "thermal_conductivity": {"method": "Calculated by the harmonic theory of Allen and Feldman, in r²SCAN+rVV10 without spin, by our plane-wave PAW DFT code. That relaxed the cell's atoms again at its volume, to 0.003 eV/Å, and found its force constants by perturbation theory, at 500 eV and Γ. They were interpolated to 4×4×4 wavevectors, with the long-ranged forces of the Born charges. A mode's diffusivity sums its couplings to the others by the heat flux, and we gave that sum's delta function a Gaussian's standard deviation of 1.6 meV, which is four spacings of the lower half of the modes. The modes have Bose–Einstein statistics, and the structure is frozen at every temperature. Anharmonicity, the long free paths of sound waves, any electrons' heat and a film's interfaces are left out.", "known_error": "It usually reads low, and it failed its check on films. For about 55 bulk oxide glasses at room temperature, it gave a median 0.8 of the measured value, and 0.65 to 1.1 for eight in ten. About a quarter of those were measured as diffusivities, which we multiplied by our own heat capacities. For 19 oxide and nitride films the median was 0.8 too, but that range was 0.5 to 1.6, and it predicted the changes between one laboratory's films no better than assuming none. In–Zn and In–Ga–Zn oxides read 0.45 to 0.75, and no oxide of Hf or Zr could be checked. Other temperatures are nearly unchecked, and the cold values can be much lower still, as Si₃N₄'s was at 100 K.", "at_300_k_w_per_m_k": 0.675, "along_x_y_and_z_at_300_k_w_per_m_k": [0.631, 0.598, 0.796], "by_temperature_w_per_m_k": {"100 K": 0.368, "150 K": 0.484, "200 K": 0.565, "250 K": 0.627, "300 K": 0.675, "400 K": 0.746, "500 K": 0.794, "600 K": 0.827}}, "dielectric_response": {"method": "Perturbation theory in r²SCAN+rVV10 by our DFT code, on a shifted 2×2×2 mesh, with the ions' part from the harmonic modes at Γ. One soft mode can dominate that part in a cell.", "known_error": "These weren't themselves checked against measurements. In 356 oxide cells both constants were a median 2% above those of a method in VASP, whose static constant erred by about 25% against measured oxides. That one was 1.6 to 1.8 times too high for five of nine films with much La or Zr, and only 0.4 to 0.6 of the four highest measured constants, those of Nb₂O₅, SrTa₂O₆, LaLuO₃ and a bismuth borate.", "electronic_dielectric_constant": 2.65, "static_dielectric_constant": 6.65, "mean_born_charges_e": {"B": 2.29, "O": -1.73, "Si": 3.26, "Y": 3.65, "Zn": 2.08}}, "run_times": ["r²SCAN+rVV10 relaxation, perturbation theory with a field and Allen–Feldman sums in our DFT code (102 atoms): 490 s on 16 vCPUs (AMD EPYC)."]}